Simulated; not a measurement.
{"formula": "Pb2MnPuO6", "space_group": "C2/m", "property": "magnetic ground state among collinear orders", "method": {"name": "r²SCAN+U (U = 1.7 eV on Mn and 1 eV on Pu)", "program": "dft", "known_error": "On oxides and halides with a U in our tests, it told rightly whether a magnet has a net moment or is an antiferromagnet in 158 of 184, missed measured ordered moments by 0.3 μB on average, and gave an order to 10 of 11 that really have none."}, "notes": ["The moments are spins alone, and a site's is that within a sphere whose radius is about 0.4 of its atom's shortest bond.", "A label such as O1 counts that element's sites, in the structure's order.", "The values with spin–orbit coupling rest on a further run, with no atom moved and the spins started along c. All the others leave it out. A small change in an actinide's spin doesn't show that the coupling matters little.", "The moments on plutonium are the spins alone, without the orbital moment, which opposes the spin and is usually as large or larger. The real moments on plutonium, and their order, may be quite different, or they may vanish.", "In our tests on oxides, the gap in r²SCAN with a U missed measured ones by 0.5 eV on average, and was about as often too wide as too narrow."], "caution": "Some of these results are doubtful; see the notes after them.", "structure": {"cell": {"a": 9.898, "b": 5.718, "c": 6.05, "beta": 123.42}, "sites": [["Pb", "4i", 0.2624, 0, 0.8071], ["Mn", "2a", 0, 0, 0], ["Pu", "2d", 0, 0.5, 0.5], ["O", "4i", 0.2718, 0, 0.3415], ["O", "8j", 0.0553, 0.2367, 0.8331]], "relaxed_in": "r²SCAN+U (U = 1.7 eV on Mn and 1 eV on Pu)", "starting_structure": "a calculated one from the Alexandria database"}, "values": {"magnetic_order": "antiferromagnetic", "kind_of_order_is_decided_in_this_method": true, "net_moment_μB_per_formula_unit": 0.0, "site_moments_μB": {"Mn": [3.33, -3.33], "Pu": [2.7, -2.7], "O1": [0.15, -0.15]}, "with_spin_orbit": {"sizes_of_spin_moments_μB": {"Mn": 3.34, "Pu": 2.53}}, "without_it_on_the_same_k_points": {"sizes_of_spin_moments_μB": {"Mn": 3.33, "Pu": 2.7}}, "list_of_orders": [{"order": "the ground state's order (spins opposed in none of the Mn–Pu pairs at 4.14 Å, half at 4.16 Å and half of the Mn–Mn pairs at 5.72 Å)", "energy_meV_per_magnetic_atom": -13.9}, {"order": "parallel spins", "energy_meV_per_magnetic_atom": 0}, {"order": "spins opposed in none of the Mn–Pu pairs at 4.14 Å, all at 4.16 Å and all of the Mn–Mn pairs at 5.72 Å", "energy_meV_per_magnetic_atom": 9.6}, {"order": "Mn opposed to Pu (spins opposed in all of the Mn–Pu pairs at 4.14 Å, all at 4.16 Å and none of the Mn–Mn pairs at 5.72 Å)", "energy_meV_per_magnetic_atom": 84}]}, "ground_state": {"method": "r²SCAN+U", "program": "dft", "energy_above_hull_meV_per_atom": 123}, "notes_on_the_results": {"notes": ["By their coarse meshes of k-points, the list's energies can be several meV off.", "Spins are parallel out to 4.14 Å, and opposed in half of the Mn–Pu pairs at 4.16 Å and in 2/3 of the Mn–Mn pairs at 5.72 Å. The spins form alternating (1 1 −1) layers, 4.2 Å apart. The pairs that O bridges at over 140° are Mn–O–Pu at 4.14 Å (157°), all parallel; and Mn–O–Pu at 4.16 Å (155°), half opposed.", "This is the lowest state found from nine collinear starts. The list's distances and energies, per Mn or Pu atom, are from rougher runs with fewer k-points, on the structure relaxed from parallel spins. With the two compared states relaxed and with the full k-points, this state lies 17.9 meV per Mn or Pu atom below parallel spins. The list leaves out further states, from +41 up.", "The electrons with a U may settle in several states, and this is the lowest that a search found in this cell. The orbitals with a U have less symmetry than the starting structure, and the atoms were free to follow."]}}